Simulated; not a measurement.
{"formula": "Sr2Y2Si2O", "space_group": "I4/mmm", "property": "optical response and colour of a metal", "method": {"name": "r²SCAN", "program": "dft", "known_error": "In our tests on 21 metals, its reflectance near 633 nm missed the measured one by 4 percentage points in the median, but by 19 to 28 in copper, TiN and AuAl₂, and in an earlier test by 38 in VN."}, "notes": ["The spectrum is that of independent particles, without local fields or spin–orbit coupling. The free electrons' damping isn't calculated, but taken as 0.1 eV. The transitions between bands are smeared by 0.1 eV, and their lifetimes, which would smooth peaks and dips, are left out.", "A reflectance is a flat surface's at normal incidence, and the colour is that of its mirror reflection in daylight. They and ε are means over polarisations. The film is free-standing and has that mean ε, and the sunlight is AM1.5G. The sphere is far smaller than the wavelength, and a value for a range is a mean over photon energy. The dip is the lowest clear local minimum from 390 to 750 nm, and its place is only rough."], "caution": "Some of these results are doubtful; see the notes after them.", "values": {"unscreened_plasma_energy_of_free_electrons_eV": null, "polarisation_of_plasmon_and_onset": "none, as they are those of the mean ε", "lowest_plasmon_eV": null, "interband_onset_eV": null, "reflectance_percent": {"450 nm": 46, "550 nm": 38, "633 nm": 37, "650 nm": 39}, "permittivity_at_633_nm": {"ε1": 5.0, "ε2": 10}, "dip_in_reflectance": {"wavelength_nm": 590, "reflectance_percent": 33}, "interband_ε2": {"0.5 eV": 15, "0.75 eV": 10, "1 eV": 11, "1.25 eV": 11, "1.5 eV": 11, "2 eV": 9.5, "3 eV": 7.7, "5 eV": 5.0}, "colour_CIELAB": {"L*": 68, "a*": -1, "b*": -8, "C*": 8}, "sunlight_absorbed_by_an_opaque_piece_percent": 60, "daylight_through_a_10_nm_film_percent": 38, "width_of_hyperbolic_range_eV": 0.0, "absorption_of_a_small_sphere_in_water_um2_per_um3": {"400 to 700 nm": 17, "700 to 1350 nm": 5.1}, "mean_interband_ε2_from_800_to_2500_nm": 11}, "structure": {"cell": {"a": 4.638, "c": 16.476}, "sites": [["Sr", "4e", 0, 0, 0.1752], ["Y", "4c", 0, 0.5, 0], ["Si", "4e", 0, 0, 0.3778], ["O", "2a", 0, 0, 0]], "relaxed_in": "r²SCAN", "starting_structure": "a guess, made by putting other elements into a known structure and scaling its cell"}, "ground_state": {"method": "r²SCAN", "program": "dft", "energy_above_hull_meV_per_atom": 0, "magnetic_order": "none"}, "notes_on_the_results": {"notes": ["In this method it is a semimetal, whose few free carriers depend on how the Fermi level is smeared. Their plasma energy comes out about 0.8 eV (0.9 across c and 0.5 along c), which is too rough to count as a value, and the plasmon gets none either.", "Up to 8 eV, the mean ε₂ of the transitions between bands has local peaks of 14 at 1.8 eV, 14 at 2.6 eV and 7.2 at 5.4 eV. It is already over 1 at 0.3 eV, the lowest energy that is looked at, so no onset is given.", "At 633 nm, depending on the polarisation, it reflects 36% across c and 39% along c, a contrast of 3 points.", "Between 0.5 and 5 eV, a small sphere of it in water absorbs with its most prominent peak at 4.92 eV, where its cross-section for each volume is 65 μm² per μm³ and ε is 0.11 + 5.2i for the polarisation that absorbs most. The sphere's plasmon needs ε₁ near −3.5 and a small ε₂.", "From 4.17 eV to 4.54 eV, ε₁ is negative for one polarisation and positive for another, and that is the widest of several such stretches. But to count as hyperbolic it has to be larger in size than ε₂ in both, and no such range is 0.05 eV wide. Within that stretch it comes nearest at 4.38 eV, where ε is 1.1 + 6.1i across c and −1.1 + 6.0i along c.", "The remaining notes are on the crystal's structure and ground state.", "The ground state's bands, in r²SCAN, touch or overlap only slightly, and that functional can close a real gap."]}, "run_times": {"this_property": ["r²SCAN single point with independent-particle optics (7 atoms, 400 k-points, 200-point k-mesh for the optics, 99 bands, k·p interpolation between the k-points): 44 s on 4 vCPUs (AMD EPYC)."]}}